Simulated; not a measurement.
{"material": "amorphous SiO₂ on InGaAs₂", "family": "amorphous insulators on silicon, germanium and other cubic channels", "design": {"channel": "InGaAs2", "host": "Si", "guest": null, "share": 0.4, "nitrogen": 0}, "what": "one periodic stack of amorphous SiO₂ and InGaAs₂(001), with two interfaces", "formula": "Ga24In24As40O118Si53", "method": "A stack is periodic, with two abrupt interfaces on InGaAs₂(001), and has no native oxide, interlayer, hydrogen or fixed charge. Both of the channel's faces end in Ga and In. The insulator has just enough extra anions to take the electrons of the faces' cut bonds. The channel is an unstrained, ordered cell of eight atoms, and not a random alloy. The insulator was melted and quenched between the faces by the learned potential PET-MAD, with every mass set to 25 u, under restraints that keep the channel whole, its back bonds free of anions, the anions apart and the film unpolarised. Then r²SCAN relaxed it for up to about eight steps at one k-point, with the channel's inner planes held, and lined up the two sides by the potentials at their atoms. The insulator's edges are medians over 6 cells of the glass alone, which PET-MAD quenched and r²SCAN relaxed. They are from PBE0 with 1/ε∞ of exact exchange, in one snapshot of PET-MAD's zero-point and 300 K vibrations. The channel's edges are HSE06's at r²SCAN's lattice, with the valence edge raised as spin–orbit coupling raises r²SCAN's. The code is our DFT code, but for the channel's lattice and spin–orbit shift and the glass's ε∞, which are VASP's.", "check_against_measurements": {"summary": "This method failed its check, against internal photoemission from one group on 12 channels and photoemission from seven groups on silicon. Between channels, a change in the insulator's conduction edge over the channel's valence edge was 0.68 eV off (root mean square), where 0.5 was allowed and predicting no change gives 0.70. A change of insulator was 0.69 eV off for electrons, against 0.64, and 0.87 for holes, against 0.92. Without silica, both were about twice as far off as predicting no change. Against internal photoemission, the conduction edges of insulators other than silica lay 0.5 eV too low on silicon, on average, and 0.5 eV too high on germanium. Barriers for holes were 0.7 eV too high on average, and Al₂O₃'s and HfO₂'s on silicon 0.9 to 2.3 eV too high. Nine of the alloy channels weren't compared, SiGe among them. The channel's gap, which the barrier for electrons subtracts, is unchecked, as are the density, the permittivity and the bonds.", "properties": {}}, "caveats": ["The potential feels no long-range field, and it sets where the ions near the interface end up, and so the interface's dipole. Melting eight pairs again in r²SCAN moved their mean barriers by up to 0.7 eV, and the standard errors leave that out.", "A stack has a gap if r²SCAN gives it over 0.3 eV at its one k-point. The others are averaged in, and the mean is unsound if they are the majority.", "By our own rule, a cell is partly crystallised if its cations' strongest Bragg peak is over half a perfect crystal's. Glassy ones have 0.15 to 0.4 of it, and some lie between.", "The hybrid's gaps of these glasses can miss those of real films by about 2 eV either way. Silica's is 9.9 eV against a measured 8.9 (Afanas'ev and Stesmans, 2000)."], "this_stack": {"electron_barrier_ev": 4.599, "hole_barrier_ev": 4.71, "r2scan_gap_at_one_k_point_ev": 1.557}, "mean_of_all_stacks": {"electron_barrier_ev": 4.735, "hole_barrier_ev": 4.574, "percent_with_a_gap": 90.0}, "partly_crystallised": false, "strongest_bragg_peak_of_the_cations": 0.18, "mean_atom_of_the_channel_faces": {"bonds_to_insulator_anions": 2.062, "bonds_to_insulator_cations": 0.25, "bonds_along_the_face": 0.0, "share_with_under_four_bonds": 0.125}, "largest_force_left_ev_angstrom": 0.11, "quench_ps": 13.8, "structure_from_learned_potential": {"lattice_angstrom": [[11.782, 0.0, 0.0], [0.0, 11.782, 0.0], [0.0, 0.0, 34.724]], "sites_fractional": [["Ga", 0.0357, 0.0173, 0.4243], ["In", 0.2798, 0.2604, 0.4254], ["Ga", 0.9818, 0.4906, 0.412], ["In", 0.2576, 0.7392, 0.4125], ["Ga", 0.5039, 0.0156, 0.4135], ["In", 0.7685, 0.2627, 0.4238], ["Ga", 0.5208, 0.4541, 0.4243], ["In", 0.7427, 0.7482, 0.4402], ["As", 0.1241, 0.3733, 0.3807], ["As", 0.3802, 0.1342, 0.3744], ["As", 0.1225, 0.8788, 0.379], ["As", 0.4065, 0.609, 0.3825], ["As", 0.6363, 0.3715, 0.3748], ["As", 0.892, 0.1212, 0.3847], ["As", 0.619, 0.8629, 0.3861], ["As", 0.8778, 0.6462, 0.3843], ["Ga", 0.0028, 0.2493, 0.34], ["In", 0.251, 0.0022, 0.3359], ["Ga", 0.0, 0.7526, 0.3387], ["In", 0.2539, 0.5042, 0.339], ["Ga", 0.5051, 0.255, 0.3367], ["In", 0.7497, 0.9976, 0.3422], ["Ga", 0.5048, 0.7471, 0.3402], ["In", 0.7605, 0.5139, 0.3379], ["As", 0.1151, 0.125, 0.2969], ["As", 0.385, 0.375, 0.2969], ["As", 0.1151, 0.625, 0.2969], ["As", 0.385, 0.875, 0.2969], ["As", 0.6151, 0.125, 0.2969], ["As", 0.885, 0.375, 0.2969], ["As", 0.6151, 0.625, 0.2969], ["As", 0.885, 0.875, 0.2969], ["Ga", 0.0, 0.0, 0.2545], ["In", 0.25, 0.25, 0.2545], ["Ga", 0.0, 0.5, 0.2545], ["In", 0.25, 0.75, 0.2545], ["Ga", 0.5, 0.0, 0.2545], ["In", 0.75, 0.25, 0.2545], ["Ga", 0.5, 0.5, 0.2545], ["In", 0.75, 0.75, 0.2545], ["As", 0.1151, 0.375, 0.2121], ["As", 0.385, 0.125, 0.2121], ["As", 0.1151, 0.875, 0.2121], ["As", 0.385, 0.625, 0.2121], ["As", 0.6151, 0.375, 0.2121], ["As", 0.885, 0.125, 0.2121], ["As", 0.6151, 0.875, 0.2121], ["As", 0.885, 0.625, 0.2121], ["Ga", 0.0, 0.25, 0.1696], ["In", 0.25, 0.0, 0.1696], ["Ga", 0.0, 0.75, 0.1696], ["In", 0.25, 0.5, 0.1696], ["Ga", 0.5, 0.25, 0.1696], ["In", 0.75, 0.0, 0.1696], ["Ga", 0.5, 0.75, 0.1696], ["In", 0.75, 0.5, 0.1696], ["As", 0.1151, 0.125, 0.1272], ["As", 0.385, 0.375, 0.1272], ["As", 0.1151, 0.625, 0.1272], ["As", 0.385, 0.875, 0.1272], ["As", 0.6151, 0.125, 0.1272], ["As", 0.885, 0.375, 0.1272], ["As", 0.6151, 0.625, 0.1272], ["As", 0.885, 0.875, 0.1272], ["Ga", 0.0001, 0.9972, 0.0854], ["In", 0.2541, 0.25, 0.0866], ["Ga", 0.0051, 0.4926, 0.0847], ["In", 0.2581, 0.7431, 0.0842], ["Ga", 0.5104, 0.9894, 0.0866], ["In", 0.7424, 0.2606, 0.0856], ["Ga", 0.506, 0.4983, 0.0842], ["In", 0.7526, 0.7498, 0.0826], ["As", 0.1337, 0.3767, 0.0415], ["As", 0.3858, 0.1099, 0.0504], ["As", 0.1173, 0.8651, 0.0421], ["As", 0.4003, 0.6324, 0.0387], ["As", 0.5944, 0.3599, 0.0426], ["As", 0.8848, 0.1314, 0.048], ["As", 0.6318, 0.8893, 0.039], ["As", 0.8836, 0.6091, 0.0406], ["Ga", 0.0229, 0.2285, 0.0087], ["In", 0.2513, 0.0037, 0.0041], ["Ga", 0.0415, 0.7011, 0.008], ["In", 0.2554, 0.5188, 0.9967], ["Ga", 0.4823, 0.1593, 0.9914], ["In", 0.7522, 0.0436, 0.9958], ["Ga", 0.5186, 0.7671, 0.9967], ["In", 0.7218, 0.4928, 0.0048], ["O", 0.4475, 0.8328, 0.9549], ["Si", 0.6444, 0.6061, 0.9379], ["O", 0.063, 0.4156, 0.6918], ["O", 0.361, 0.4671, 0.645], ["O", 0.551, 0.5204, 0.4683], ["Si", 0.5094, 0.2894, 0.8746], ["O", 0.5203, 0.8039, 0.5787], ["Si", 0.4233, 0.0391, 0.4966], ["Si", 0.5017, 0.9322, 0.6923], ["Si", 0.7926, 0.4455, 0.5578], ["Si", 0.0194, 0.0347, 0.95], ["Si", 0.554, 0.2268, 0.4613], ["O", 0.1247, 0.8196, 0.8646], ["Si", 0.1727, 0.8432, 0.8209], ["Si", 0.0721, 0.2601, 0.9266], ["O", 0.7303, 0.0291, 0.8637], ["O", 0.0493, 0.935, 0.4674], ["O", 0.0376, 0.5027, 0.4683], ["O", 0.6237, 0.8863, 0.6771], ["Si", 0.9458, 0.7267, 0.6797], ["O", 0.118, 0.2331, 0.8197], ["Si", 0.9375, 0.4122, 0.4835], ["Si", 0.4807, 0.53, 0.6432], ["O", 0.7034, 0.6151, 0.802], ["O", 0.0907, 0.127, 0.5141], ["O", 0.4909, 0.597, 0.6031], ["O", 0.8779, 0.3472, 0.7186], ["Si", 0.4602, 0.6855, 0.7189], ["O", 0.3442, 0.6497, 0.7398], ["Si", 0.9621, 0.8445, 0.4858], ["Si", 0.6292, 0.5511, 0.7685], ["O", 0.7047, 0.6981, 0.6373], ["O", 0.0074, 0.7159, 0.475], ["O", 0.2059, 0.5453, 0.5935], ["O", 0.4875, 0.6168, 0.6793], ["O", 0.3516, 0.9607, 0.8955], ["O", 0.3748, 0.1808, 0.6164], ["Si", 0.1035, 0.2143, 0.4793], ["O", 0.5314, 0.6366, 0.5298], ["O", 0.0641, 0.8939, 0.7978], ["O", 0.3074, 0.1661, 0.7123], ["O", 0.5179, 0.614, 0.918], ["O", 0.3611, 0.9687, 0.5864], ["O", 0.6276, 0.1494, 0.979], ["O", 0.8618, 0.9874, 0.8053], ["O", 0.9901, 0.93, 0.6016], ["O", 0.2086, 0.6344, 0.4541], ["Si", 0.0039, 0.267, 0.8444], ["Si", 0.4867, 0.9322, 0.5689], ["O", 0.8228, 0.7377, 0.8484], ["Si", 0.6051, 0.306, 0.6633], ["O", 0.12, 0.7536, 0.5809], ["Si", 0.3384, 0.3117, 0.9383], ["Si", 0.4476, 0.1669, 0.7156], ["Si", 0.2466, 0.5005, 0.8457], ["O", 0.8574, 0.115, 0.6054], ["O", 0.334, 0.5654, 0.8749], ["O", 0.914, 0.1636, 0.8471], ["O", 0.5499, 0.0299, 0.596], ["O", 0.6302, 0.666, 0.9804], ["Si", 0.2023, 0.6535, 0.5655], ["O", 0.9232, 0.6668, 0.6379], ["Si", 0.0566, 0.8693, 0.5672], ["O", 0.1556, 0.9527, 0.5534], ["Si", 0.0972, 0.5421, 0.7036], ["O", 0.841, 0.8659, 0.4661], ["O", 0.8032, 0.5427, 0.5908], ["Si", 0.7308, 0.8209, 0.6585], ["O", 0.9505, 0.3818, 0.8259], ["O", 0.113, 0.5321, 0.8484], ["O", 0.8649, 0.7802, 0.7772], ["O", 0.076, 0.9158, 0.9341], ["Si", 0.1803, 0.1347, 0.6956], ["O", 0.0558, 0.1261, 0.9171], ["Si", 0.6239, 0.5674, 0.5041], ["O", 0.2854, 0.9251, 0.8248], ["Si", 0.772, 0.4288, 0.7069], ["O", 0.3046, 0.1376, 0.8428], ["Si", 0.2308, 0.4796, 0.6331], ["Si", 0.8267, 0.6789, 0.8062], ["O", 0.1535, 0.5561, 0.7457], ["O", 0.4239, 0.9864, 0.6582], ["O", 0.2133, 0.2953, 0.478], ["O", 0.5975, 0.1335, 0.429], ["O", 0.8244, 0.7849, 0.6914], ["O", 0.7333, 0.5093, 0.7416], ["O", 0.9236, 0.2826, 0.6488], ["Si", 0.1038, 0.622, 0.4825], ["O", 0.9517, 0.751, 0.9089], ["O", 0.3252, 0.3041, 0.7885], ["O", 0.9927, 0.2952, 0.9624], ["O", 0.793, 0.5033, 0.6674], ["O", 0.4111, 0.9823, 0.4544], ["Si", 0.9775, 0.5102, 0.8404], ["O", 0.1155, 0.1464, 0.4377], ["O", 0.967, 0.848, 0.5325], ["O", 0.5359, 0.4489, 0.7792], ["Si", 0.0212, 0.9521, 0.6986], ["O", 0.6896, 0.4809, 0.9473], ["O", 0.9429, 0.9534, 0.8746], ["O", 0.0682, 0.2102, 0.7076], ["O", 0.1445, 0.6075, 0.526], ["O", 0.5186, 0.4242, 0.8838], ["O", 0.3027, 0.0697, 0.5149], ["Si", 0.1904, 0.0781, 0.5411], ["Si", 0.9819, 0.3068, 0.691], ["O", 0.1343, 0.6278, 0.977], ["O", 0.446, 0.8205, 0.7114], ["O", 0.3913, 0.2792, 0.9788], ["Si", 0.2536, 0.2556, 0.8256], ["O", 0.8139, 0.3255, 0.5802], ["O", 0.8643, 0.4178, 0.4427], ["O", 0.1789, 0.5642, 0.6664], ["O", 0.4949, 0.9517, 0.5233], ["Si", 0.4678, 0.6808, 0.5675], ["O", 0.5025, 0.2227, 0.6765], ["Si", 0.4331, 0.5171, 0.9029], ["O", 0.9878, 0.6248, 0.707], ["Si", 0.6018, 0.0596, 0.8766], ["Si", 0.8028, 0.5988, 0.6331], ["O", 0.0409, 0.8254, 0.6809], ["O", 0.562, 0.6544, 0.748], ["O", 0.2087, 0.7321, 0.7958], ["O", 0.9475, 0.0245, 0.6676], ["Si", 0.4259, 0.0532, 0.6176], ["O", 0.1949, 0.1723, 0.575], ["Si", 0.8942, 0.9963, 0.6254], ["O", 0.0944, 0.0859, 0.9875], ["O", 0.6692, 0.2929, 0.4712], ["O", 0.2925, 0.5321, 0.8031], ["O", 0.5017, 0.0399, 0.7219], ["O", 0.5033, 0.2832, 0.8281], ["O", 0.2037, 0.2906, 0.937], ["O", 0.4988, 0.028, 0.8455], ["O", 0.9318, 0.5893, 0.8054], ["O", 0.5647, 0.9903, 0.9156], ["O", 0.9847, 0.285, 0.4825], ["Si", 0.2394, 0.2156, 0.616], ["O", 0.4914, 0.1593, 0.4954], ["O", 0.7393, 0.6741, 0.9134], ["Si", 0.4398, 0.952, 0.9322], ["O", 0.7871, 0.9107, 0.6289], ["O", 0.4947, 0.244, 0.7507], ["O", 0.9477, 0.9488, 0.7374], ["O", 0.8923, 0.4519, 0.5245], ["O", 0.3883, 0.0438, 0.9636], ["O", 0.9063, 0.5499, 0.8786], ["O", 0.2007, 0.3458, 0.6246], ["O", 0.7221, 0.6479, 0.4867], ["O", 0.1836, 0.1384, 0.6492], ["O", 0.4561, 0.3151, 0.4422], ["O", 0.3574, 0.4537, 0.9376], ["O", 0.2629, 0.3656, 0.8547], ["O", 0.6974, 0.2411, 0.6368], ["Si", 0.9357, 0.8994, 0.7802], ["Si", 0.4647, 0.3275, 0.7861], ["Si", 0.2483, 0.6215, 0.7711], ["O", 0.678, 0.4705, 0.5334], ["Si", 0.0252, 0.8594, 0.8943], ["Si", 0.8539, 0.6749, 0.8885], ["O", 0.3324, 0.695, 0.5588], ["O", 0.8872, 0.0209, 0.9582], ["O", 0.0391, 0.3179, 0.8863], ["O", 0.1453, 0.0064, 0.7074], ["Si", 0.8241, 0.2434, 0.6181], ["O", 0.6053, 0.1964, 0.8847], ["Si", 0.8616, 0.035, 0.8488], ["O", 0.4031, 0.2522, 0.9024], ["O", 0.5695, 0.4248, 0.6425], ["O", 0.6672, 0.3427, 0.7024], ["Si", 0.3599, 0.0125, 0.8517]]}, "structure_after_r2scan": {"lattice_angstrom": [[11.782, 0.0, 0.0], [0.0, 11.782, 0.0], [0.0, 0.0, 34.724]], "sites_fractional": [["Ga", 0.0276, 0.0162, 0.424], ["In", 0.268, 0.2606, 0.4265], ["Ga", 0.9732, 0.489, 0.4125], ["In", 0.2569, 0.7416, 0.4137], ["Ga", 0.4968, 0.0139, 0.4137], ["In", 0.7577, 0.2576, 0.4246], ["Ga", 0.5151, 0.4494, 0.4264], ["In", 0.7343, 0.7427, 0.4396], ["As", 0.1179, 0.3737, 0.3813], ["As", 0.374, 0.135, 0.3755], ["As", 0.1186, 0.878, 0.3799], ["As", 0.4049, 0.6105, 0.3835], ["As", 0.6301, 0.3703, 0.3757], ["As", 0.8858, 0.1211, 0.3847], ["As", 0.6128, 0.8616, 0.3863], ["As", 0.8745, 0.6465, 0.3844], ["Ga", 0.9999, 0.2475, 0.3401], ["In", 0.2489, 0.9996, 0.3366], ["Ga", 0.9996, 0.7515, 0.3388], ["In", 0.2524, 0.5039, 0.3399], ["Ga", 0.5014, 0.2523, 0.3372], ["In", 0.7462, 0.9949, 0.3424], ["Ga", 0.5012, 0.7464, 0.3397], ["In", 0.7576, 0.5113, 0.3385], ["As", 0.1151, 0.125, 0.2969], ["As", 0.385, 0.375, 0.2969], ["As", 0.1151, 0.625, 0.2969], ["As", 0.385, 0.875, 0.2969], ["As", 0.6151, 0.125, 0.2969], ["As", 0.885, 0.375, 0.2969], ["As", 0.6151, 0.625, 0.2969], ["As", 0.885, 0.875, 0.2969], ["Ga", 0.0, 0.0, 0.2545], ["In", 0.25, 0.25, 0.2545], ["Ga", 0.0, 0.5, 0.2545], ["In", 0.25, 0.75, 0.2545], ["Ga", 0.5, 0.0, 0.2545], ["In", 0.75, 0.25, 0.2545], ["Ga", 0.5, 0.5, 0.2545], ["In", 0.75, 0.75, 0.2545], ["As", 0.1151, 0.375, 0.2121], ["As", 0.385, 0.125, 0.2121], ["As", 0.1151, 0.875, 0.2121], ["As", 0.385, 0.625, 0.2121], ["As", 0.6151, 0.375, 0.2121], ["As", 0.885, 0.125, 0.2121], ["As", 0.6151, 0.875, 0.2121], ["As", 0.885, 0.625, 0.2121], ["Ga", 0.0, 0.25, 0.1696], ["In", 0.25, 0.0, 0.1696], ["Ga", 0.0, 0.75, 0.1696], ["In", 0.25, 0.5, 0.1696], ["Ga", 0.5, 0.25, 0.1696], ["In", 0.75, 0.0, 0.1696], ["Ga", 0.5, 0.75, 0.1696], ["In", 0.75, 0.5, 0.1696], ["As", 0.1151, 0.125, 0.1272], ["As", 0.385, 0.375, 0.1272], ["As", 0.1151, 0.625, 0.1272], ["As", 0.385, 0.875, 0.1272], ["As", 0.6151, 0.125, 0.1272], ["As", 0.885, 0.375, 0.1272], ["As", 0.6151, 0.625, 0.1272], ["As", 0.885, 0.875, 0.1272], ["Ga", 0.9975, 0.999, 0.0855], ["In", 0.2503, 0.254, 0.0863], ["Ga", 0.0016, 0.4951, 0.0842], ["In", 0.2546, 0.746, 0.0841], ["Ga", 0.5077, 0.9917, 0.0864], ["In", 0.7387, 0.2636, 0.0855], ["Ga", 0.5042, 0.4993, 0.084], ["In", 0.7498, 0.7516, 0.0823], ["As", 0.1266, 0.3771, 0.0406], ["As", 0.3808, 0.1117, 0.0509], ["As", 0.1117, 0.8673, 0.0418], ["As", 0.3954, 0.6331, 0.0389], ["As", 0.5875, 0.3587, 0.0417], ["As", 0.8782, 0.1301, 0.0484], ["As", 0.6259, 0.8901, 0.0385], ["As", 0.8776, 0.6098, 0.0397], ["Ga", 0.0137, 0.2284, 0.0087], ["In", 0.2434, 0.0079, 0.0045], ["Ga", 0.0349, 0.704, 0.0079], ["In", 0.249, 0.5198, 0.9974], ["Ga", 0.4712, 0.1614, 0.9909], ["In", 0.7425, 0.0461, 0.9958], ["Ga", 0.507, 0.7698, 0.9967], ["In", 0.7126, 0.4961, 0.004], ["O", 0.434, 0.8353, 0.9551], ["Si", 0.628, 0.6083, 0.9377], ["O", 0.0394, 0.4158, 0.6938], ["O", 0.338, 0.4694, 0.6446], ["O", 0.525, 0.5177, 0.4713], ["Si", 0.4904, 0.2914, 0.8743], ["O", 0.5, 0.8054, 0.582], ["Si", 0.4098, 0.0356, 0.4964], ["Si", 0.4815, 0.9302, 0.6923], ["Si", 0.7731, 0.4442, 0.5578], ["Si", 0.0094, 0.0368, 0.9497], ["Si", 0.5431, 0.2235, 0.4622], ["O", 0.1033, 0.8206, 0.8632], ["Si", 0.1532, 0.845, 0.8199], ["Si", 0.0554, 0.2632, 0.9267], ["O", 0.7112, 0.0315, 0.8622], ["O", 0.031, 0.9361, 0.4679], ["O", 0.0216, 0.5025, 0.4695], ["O", 0.6045, 0.8867, 0.6772], ["Si", 0.9251, 0.7264, 0.6798], ["O", 0.0977, 0.2365, 0.8201], ["Si", 0.9208, 0.4119, 0.4834], ["Si", 0.4605, 0.526, 0.6426], ["O", 0.6857, 0.6163, 0.8018], ["O", 0.0749, 0.1267, 0.5139], ["O", 0.4751, 0.5945, 0.6031], ["O", 0.8539, 0.3408, 0.7172], ["Si", 0.4429, 0.6818, 0.7183], ["O", 0.3287, 0.6463, 0.7403], ["Si", 0.945, 0.8443, 0.4858], ["Si", 0.6123, 0.5507, 0.7683], ["O", 0.6854, 0.6972, 0.6374], ["O", 0.9907, 0.7166, 0.4743], ["O", 0.1846, 0.5456, 0.5924], ["O", 0.4703, 0.6097, 0.6796], ["O", 0.3342, 0.9632, 0.8954], ["O", 0.3569, 0.1833, 0.6175], ["Si", 0.0894, 0.2155, 0.4795], ["O", 0.5225, 0.645, 0.5309], ["O", 0.0454, 0.8952, 0.7964], ["O", 0.2875, 0.1645, 0.7122], ["O", 0.5001, 0.6153, 0.9187], ["O", 0.342, 0.9714, 0.5871], ["O", 0.6163, 0.15, 0.9785], ["O", 0.8448, 0.9909, 0.8045], ["O", 0.9714, 0.9291, 0.6013], ["O", 0.1876, 0.6306, 0.4504], ["Si", 0.9836, 0.2707, 0.8447], ["Si", 0.4681, 0.933, 0.5702], ["O", 0.8043, 0.7422, 0.8476], ["Si", 0.5851, 0.303, 0.6638], ["O", 0.1046, 0.7545, 0.5811], ["Si", 0.3214, 0.3131, 0.9386], ["Si", 0.4276, 0.1632, 0.7161], ["Si", 0.2273, 0.5024, 0.8462], ["O", 0.8369, 0.114, 0.6048], ["O", 0.3146, 0.5662, 0.8758], ["O", 0.8935, 0.1675, 0.8472], ["O", 0.531, 0.0315, 0.5971], ["O", 0.6176, 0.6676, 0.9804], ["Si", 0.1864, 0.6553, 0.5649], ["O", 0.9035, 0.6651, 0.6383], ["Si", 0.04, 0.8693, 0.5671], ["O", 0.1391, 0.953, 0.5536], ["Si", 0.076, 0.5425, 0.7037], ["O", 0.8215, 0.8636, 0.4679], ["O", 0.7856, 0.5413, 0.5909], ["Si", 0.7108, 0.8205, 0.6583], ["O", 0.9305, 0.3857, 0.8262], ["O", 0.0938, 0.5346, 0.849], ["O", 0.8455, 0.7831, 0.7764], ["O", 0.0617, 0.9175, 0.9328], ["Si", 0.161, 0.1339, 0.6948], ["O", 0.045, 0.129, 0.917], ["Si", 0.6062, 0.5666, 0.5046], ["O", 0.2648, 0.9278, 0.8247], ["Si", 0.7509, 0.4273, 0.7067], ["O", 0.2844, 0.1401, 0.843], ["Si", 0.2083, 0.48, 0.632], ["Si", 0.8081, 0.682, 0.8055], ["O", 0.136, 0.5575, 0.7452], ["O", 0.404, 0.9871, 0.6586], ["O", 0.1995, 0.2958, 0.4793], ["O", 0.5915, 0.1294, 0.4309], ["O", 0.804, 0.7849, 0.6914], ["O", 0.7179, 0.5079, 0.7421], ["O", 0.9076, 0.2826, 0.6475], ["Si", 0.0881, 0.6232, 0.4811], ["O", 0.9313, 0.756, 0.9087], ["O", 0.3049, 0.3068, 0.7884], ["O", 0.9765, 0.295, 0.9629], ["O", 0.7719, 0.5016, 0.6672], ["O", 0.4027, 0.9775, 0.4544], ["Si", 0.9585, 0.5141, 0.8404], ["O", 0.1037, 0.1475, 0.4381], ["O", 0.9514, 0.8462, 0.5326], ["O", 0.5179, 0.4488, 0.7787], ["Si", 0.0011, 0.9524, 0.6976], ["O", 0.6748, 0.4835, 0.9468], ["O", 0.9242, 0.9579, 0.8742], ["O", 0.0493, 0.2095, 0.7069], ["O", 0.1344, 0.615, 0.5241], ["O", 0.5006, 0.4261, 0.8837], ["O", 0.2869, 0.0655, 0.5135], ["Si", 0.1756, 0.0769, 0.5402], ["Si", 0.9616, 0.3053, 0.6905], ["O", 0.1305, 0.6313, 0.9781], ["O", 0.4264, 0.816, 0.7098], ["O", 0.3731, 0.2774, 0.9791], ["Si", 0.2336, 0.2582, 0.8256], ["O", 0.7916, 0.3243, 0.5804], ["O", 0.8515, 0.4167, 0.442], ["O", 0.1536, 0.5623, 0.6654], ["O", 0.4774, 0.9486, 0.5246], ["Si", 0.4531, 0.6818, 0.5683], ["O", 0.4858, 0.2162, 0.6772], ["Si", 0.4157, 0.5187, 0.9032], ["O", 0.9675, 0.6263, 0.7078], ["Si", 0.583, 0.0617, 0.8753], ["Si", 0.7831, 0.5976, 0.633], ["O", 0.0203, 0.8251, 0.6806], ["O", 0.5462, 0.6539, 0.7473], ["O", 0.1913, 0.7342, 0.7951], ["O", 0.9275, 0.0248, 0.6667], ["Si", 0.4068, 0.0551, 0.6183], ["O", 0.1826, 0.1715, 0.5739], ["Si", 0.8746, 0.9955, 0.6246], ["O", 0.0852, 0.0866, 0.9873], ["O", 0.6563, 0.294, 0.4717], ["O", 0.2727, 0.5342, 0.8037], ["O", 0.4797, 0.0353, 0.7231], ["O", 0.4826, 0.2851, 0.828], ["O", 0.1861, 0.2974, 0.9371], ["O", 0.4787, 0.0306, 0.8447], ["O", 0.9145, 0.5938, 0.8053], ["O", 0.5484, 0.9915, 0.9143], ["O", 0.9702, 0.2855, 0.4828], ["Si", 0.2212, 0.2162, 0.6154], ["O", 0.4791, 0.1551, 0.4959], ["O", 0.7194, 0.6781, 0.9124], ["Si", 0.4247, 0.9535, 0.9316], ["O", 0.7678, 0.9096, 0.6286], ["O", 0.4733, 0.2413, 0.7512], ["O", 0.9277, 0.9515, 0.7365], ["O", 0.872, 0.4494, 0.5243], ["O", 0.3768, 0.0462, 0.9632], ["O", 0.8867, 0.5546, 0.8783], ["O", 0.1793, 0.3457, 0.6239], ["O", 0.7073, 0.6381, 0.4849], ["O", 0.1646, 0.1386, 0.6484], ["O", 0.4461, 0.3103, 0.4424], ["O", 0.3436, 0.4548, 0.9386], ["O", 0.2437, 0.3674, 0.8549], ["O", 0.682, 0.2396, 0.6389], ["Si", 0.9167, 0.902, 0.7792], ["Si", 0.4448, 0.3282, 0.7858], ["Si", 0.2303, 0.6223, 0.771], ["O", 0.6573, 0.4697, 0.5345], ["Si", 0.0064, 0.8629, 0.8936], ["Si", 0.8345, 0.6799, 0.8878], ["O", 0.3177, 0.6942, 0.5596], ["O", 0.8778, 0.0238, 0.9587], ["O", 0.0183, 0.3208, 0.8868], ["O", 0.1258, 0.0055, 0.7062], ["Si", 0.8055, 0.2423, 0.618], ["O", 0.5865, 0.1981, 0.884], ["Si", 0.8429, 0.0382, 0.848], ["O", 0.3853, 0.2541, 0.9026], ["O", 0.5453, 0.4177, 0.6416], ["O", 0.6416, 0.3466, 0.703], ["Si", 0.34, 0.0148, 0.8515]]}, "definitions": "The barrier for holes is the channel's valence edge less the insulator's, and that for electrons is the insulator's conduction edge less the channel's. By our own rule, the glass's valence edge passes over one filled level for every 20 anions, which in oxides usually puts it 0.2 to 0.7 eV under the highest, and with nitrogen can put it further. Its conduction edge passes over up to as many empty levels that are spread over fewer than ten atoms.", "run_times": ["r²SCAN and HSE06 on the channel's crystal in our DFT code (8 atoms): 279 s on 16 vCPUs (AMD EPYC).", "melt, quench and vibrations of the glass with PET-MAD, 6 runs (117 atoms): 2,438 to 2,602 s each on 4 vCPUs (AMD EPYC).", "r²SCAN relaxation of the glass in our DFT code, 6 runs (117 atoms): 114 to 294 s each on 16 vCPUs (AMD EPYC, Intel Xeon).", "levels of the glass in our DFT code, once with HSE06 and twice with dielectric-dependent PBE0, 6 runs (117 atoms): 205 to 374 s each on 16 vCPUs (AMD EPYC, Intel Xeon).", "melt and quench of the insulator on the channel with PET-MAD, 10 runs (259 atoms): 742 to 1,656 s each on 16 vCPUs (AMD EPYC, Intel Xeon).", "r²SCAN relaxation of the stack in our DFT code, 10 runs (259 atoms): 201 to 949 s each on 16 vCPUs (AMD EPYC)."]}